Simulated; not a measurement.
{"step": "SiH2Br* → SiHBr* + H*", "face": "ZrSi₂(021)", "about": "Part of a network of reactions for the thermal atomic layer deposition of ZrSi2 on itself. The slab was cut from the crystal at rev-vdW-DF2's lattice (a = 3.698, b = 14.789, c = 3.674 Å), and is 8.9 Å thick, with its lowest 56% of atoms held and Si outermost. In rev-vdW-DF2 it had the lowest surface energy, by only 2.8%, of 36 endings of 9 low-index faces that aren't polar, each in its smallest cell, at chemical potentials midway between those of the film's equilibria with its two neighbouring solids. In rev-vdW-DF2's tests of this slab with Cl, CO and an adatom, a finer k-mesh than the energies' moved an energy of adsorption by up to 0.02 eV (1.3%), a wider cell (where the site was the same) by 0.03 eV (2.3%), and more held layers by 0.10 eV (7.1%), where the percentages are of those energies' mean size. By rev-vdW-DF2's static energies this ending would take up more Si even at the film's Si-poor limit, so a lone fragment here binds to a face that would probably be partly covered.", "method": "Plane-wave PAW DFT in our DFT code. rev-vdW-DF2 made the structures and vibrations, from starts that learned potentials proposed, and r²SCAN+rVV10, optB88-vdW and RPBE are single points on those structures. optB88-vdW is close kin to rev-vdW-DF2, so their agreement shows little, and RPBE has no dispersion, so it binds large fragments too weakly. A star marks what is adsorbed. Each fragment is alone in its cell on a clean face, where a film that grows is crowded and rough. Energies are electronic, with no zero-point energy unless they say so. The slab is Zr18Si36, with its lowest 30 atoms held, in a cell of 0.92 nm² by 25 Å, with a dipole correction. Its k-mesh is 2×2 shifted for structures and 3×3 for energies, which are extrapolated from a Gaussian smearing of 0.2 eV. Each energy had a search for lower electronic states. rev-vdW-DF2's also tested for a magnet, and the other methods have spin only where it found one. Wavenumbers are with the slab held still, so by the reduced mass the stretch of a bond to one of its atoms is too low, by up to about half where that atom is much the lighter. Reactants and products are each at their lowest found, and apart, from runs that aren't among those timed here. Atoms count as bonded within 1.22 times the sum of their covalent radii plus 0.1 Å, and hollows of different stacking aren't told apart.", "search": "The learned potential PET-MAD began 18 scans and 40 guesses with the bonds half made, and refined the lowest, which it also tried at 24 other places. Another learned potential climbed from 32 copies of the lowest tops. DFT tried 3 of the lowest paths, and a lower one may exist. Moves between sites and conformers are taken to be faster than the step. One calculator jumped between all these structures, which is the likely cause of any warning on its trajectory's energy.", "known_errors": ["Against 15 barriers of small molecules on Ru, Rh, Ir and NiAl, derived from measurements (three are those of functionals that match molecular beams, one of them RPBE), the mean absolute error was 0.41 eV (46% of the mean size) in rev-vdW-DF2, 0.50 (55%) in r²SCAN+rVV10, 0.35 (39%) in optB88-vdW and 0.16 (18%) in RPBE. On average rev-vdW-DF2 put the 7 from the gas 0.56 eV (77%) too low, the 5 splittings on the surface 0.29 eV (31%) too low and the 3 recombinations 0.28 eV (22%) too high. In rev-vdW-DF2, 29 differences between them of over 0.2 eV (0.87 on average) were 58% off, and 86% had the right sign. So rev-vdW-DF2 missed our pass mark (0.2 eV and 25%, with differences under 50% off and 85% right in sign). RPBE met it. Trends between faces are barely tested. No measured case had a halogen, a precursor or a large ligand, or was on Mo or a silicide.", "A random 162 steps were searched again on PET-MAD alone, about three times as hard and from another seed. In rev-vdW-DF2 its top was over 0.1 eV lower (about 14% of a typical barrier) in 24, and that much higher in 11. Only 10 of the lower ones were converged saddles that lead to the products, and those were at most 0.5 eV lower.", "As a test of the program alone, VASP made r²SCAN+rVV10 single points on the same structures for 1099 steps of smaller fragments without spin. Its barriers differed from our DFT code's by a mean 0.004 eV (0.6% of their mean size), and by at most 0.03."], "outcome": "The top is a saddle that was converged on DFT's forces, with a negative curvature along its mode. DFT relaxations from its two sides gave the structures before and after it. Those could stop at 0.05 eV/Å, so either may be a shelf and no true minimum.", "top_above_the_reactants_eV": {"rev-vdW-DF2": 0.51, "r²SCAN+rVV10": 0.6, "optB88-vdW": 0.62, "RPBE": 0.57, "range": "0.11 eV, 19% of their mean size (0.11 eV without RPBE)"}, "reaction_energy_eV": {"rev-vdW-DF2": -0.31, "r²SCAN+rVV10": -0.41, "optB88-vdW": -0.25, "RPBE": -0.32, "range": "0.16 eV, 50% of their mean size (0.16 eV without RPBE)", "signs": "agree"}, "rates": {"about": "By transition-state theory, at kT/h over the highest in free energy of the top and the two sides, with no tunnelling, diffusion or count of equivalent paths. Where two fragments meet, a constant is per site, and is to be multiplied by both coverages. The adsorbate's atoms vibrate harmonically on a rigid slab, with imaginary modes and those under 50 cm⁻¹ raised to that, which understates the entropy of what is loosely bound.", "°C": [200, 300, 400], "forward": {"rev-vdW-DF2_zero_point_change_to_the_top_eV": -0.1, "rev-vdW-DF2_prefactor_over_the_top_at_300_°C_per_s": "4.8e+12", "log10_rate_constant_per_s": {"rev-vdW-DF2": [8.3, 9.1, 9.6], "r²SCAN+rVV10": [7.3, 8.3, 9.0], "optB88-vdW": [7.1, 8.1, 8.8], "RPBE": [7.6, 8.5, 9.2], "range": [1.2, 1.0, 0.8], "range_without_RPBE": [1.2, 1.0, 0.8]}}, "backward": {"rev-vdW-DF2_zero_point_change_to_the_top_eV": -0.06, "rev-vdW-DF2_prefactor_over_the_top_at_300_°C_per_s": "4.0e+12", "log10_rate_constant_per_s": {"rev-vdW-DF2": [4.5, 5.9, 7.0], "r²SCAN+rVV10": [2.4, 4.2, 5.5], "optB88-vdW": [4.0, 5.5, 6.6], "RPBE": [3.7, 5.3, 6.4], "range": [2.1, 1.7, 1.5], "range_without_RPBE": [2.1, 1.7, 1.5]}}}, "in_rev-vdW-DF2": {"apart": {"SiH2Br*": "Si to 1 Si and 1 Zr; H to 1 Zr", "H*": "H to 1 Si and 1 Zr", "SiHBr*": "Si to 2 Si and 1 Zr"}, "along_the_path": {"before": {"eV_against_the_top_on_the_structures_mesh": -0.02, "parting_Si1–H2_Å": 1.61, "bonded": "Si to 1 Si and 2 Zr; H to 1 Zr (×2)"}, "top": {"eV_against_the_top_on_the_structures_mesh": 0.0, "parting_Si1–H2_Å": 1.78, "bonded": "Si to 1 Si and 2 Zr; H to 1 Zr (×2)"}, "after": {"eV_against_the_top_on_the_structures_mesh": -0.14, "parting_Si1–H2_Å": 2.56, "bonded": "Si to 1 Si and 2 Zr; H to 1 Si and 1 Zr; H to 1 Zr"}}, "at_the_top": {"bonds_to_the_slab_Å": {"Si1–Si(s)": [2.29], "Si1–Zr(s)": [2.74, 2.88], "H2–Zr(s)": [2.06], "H3–Zr(s)": [2.11]}, "own_bonds_Å": {"Si1–H2": 1.78, "Si1–H3": 1.59, "Si1–Br4": 2.23}, "bader_charge_e": -0.59, "bader_charges_e": {"Si1": 1.1, "H2": -0.43, "H3": -0.63, "Br4": -0.63}, "work_function_eV": {"clean": 4.95, "with_it": 4.88}, "d_band_centre_of_the_bonded_atoms_when_clean_eV": 1.31, "largest_move_of_a_slab_atom_Å": 0.33, "wavenumbers_cm-1": "355i 34 44 116 245 299 457 499 739 1130 1232 1522", "structure_Å": "Si1 0.00 0.00 1.04; H2 0.36 -1.67 0.54; H3 1.44 0.64 0.81; Br4 0.01 -0.28 3.25; Zr(s) -0.90 -1.47 -1.09; Zr(s) 1.17 1.61 -1.04; Si(s) -1.65 1.27 0.09"}}, "run_times": ["a search for a fragment's poses with the learned potential PET-MAD (58 atoms): 68 s on 16 vCPUs (AMD EPYC).", "a search for a step's saddles with the learned potential PET-MAD (58 atoms): 761 s on 16 vCPUs (Intel Xeon).", "rev-vdW-DF2 search for a saddle and its ends in our DFT code, with the learned potential PET-MAD choosing the steps (58 atoms): 269 s on 16 vCPUs (Intel Xeon).", "rev-vdW-DF2 relaxation of a slab in our DFT code (54 atoms): 18 s on 16 vCPUs (AMD EPYC).", "rev-vdW-DF2 single point on a slab in our DFT code, with a search for lower electronic states, 3 runs (54 to 58 atoms): 11 to 335 s each on 16 vCPUs (AMD EPYC, Intel Xeon).", "r²SCAN+rVV10 single point on a slab in our DFT code, with a search for lower electronic states, 2 runs (54 to 58 atoms): 67 to 105 s each on 16 vCPUs (AMD EPYC, Intel Xeon).", "optB88-vdW single point on a slab in our DFT code, with a search for lower electronic states, 2 runs (54 to 58 atoms): 38 to 50 s each on 16 vCPUs (Intel Xeon).", "RPBE single point on a slab in our DFT code, with a search for lower electronic states, 2 runs (54 to 58 atoms): 16 to 31 s each on 16 vCPUs (AMD EPYC, Intel Xeon).", "searches for saddles and their ends with a learned potential, and not DFT (58 atoms): 16 s on one shared H100.", "rev-vdW-DF2 force constants of an adsorbate by finite differences in our DFT code (58 atoms): 165 s on 16 vCPUs (AMD EPYC)."]}